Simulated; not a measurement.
{"formula": "CuInTe2", "space_group": "I-42d", "property": "relaxed structure and ground state", "method": {"name": "vdW-DF-cx", "program": "VASP 6.6.1", "in_general": "The crystal is relaxed with density functional theory in VASP, a plane-wave PAW code, using vdW-DF-cx, a nonlocal van der Waals functional, with spin. DFT starts from a learned potential's guess (PET-MAD or PET-OMat) where that lies near the starting structure, and from the starting structure too where the guess goes far. A few collinear magnetic orders are tried wherever a moment survives, and the relaxation keeps the starting symmetry unless such an order lowers it. All this is at 0 K, for perfectly ordered crystals, without zero-point energy, spin–orbit coupling or a Hubbard U. VASP gives the energies, forces and stresses, and our own optimiser moves the atoms and the cell, with the stress corrected for the finite cutoff."}, "values": {"volume_Å3_per_atom": 29.98, "density_g_per_cm3": 6.0, "formation_energy_eV_per_atom": -0.189, "band_gap_eV": 0.0, "magnetic_order": "none"}, "structure": {"cell": {"a": 6.207, "c": 12.45}, "sites": [["Cu", "4a", 0, 0, 0], ["In", "4b", 0, 0, 0.5], ["Te", "8d", 0.2136, 0.25, 0.125]], "relaxed_in": "vdW-DF-cx", "starting_structure": "a measured one from the Crystallography Open Database", "before_relaxation": {"space_group": "I-42d", "cell": {"a": 6.167, "c": 12.34}, "sites": [["Cu", "4a", 0, 0, 0], ["In", "4b", 0, 0, 0.5], ["Te", "8d", 0.225, 0.25, 0.125]]}}, "measured": ["Measured at an unlisted temperature: a = 6.167 Å and c = 12.340 Å (Hahn et al., Zeitschrift für anorganische und allgemeine Chemie 271, 153, 1953; COD 1542207). The relaxed volume is 2.2% larger. In the measured cell, the relaxed fractional coordinates put every atom within 0.07 Å of its measured place."], "notes_on_the_results": {"notes": ["Relaxed CuInTe₂: space group I-42d, 8 atoms in the primitive cell, 29.98 Å³ per atom, 6.00 g/cm³", "Neighbours: Cu has 4 Te at 2.57 Å [CuTe₄ tetrahedron, angles 105 to 112°]. In has 4 Te at 2.83 Å [InTe₄ tetrahedron]. Te has 2 Cu at 2.57 Å (118° apart) and 2 In at 2.83 Å.", "Formation energy: −0.189 eV per atom, from fcc Cu (space group Fm-3m), tetragonal In (space group I4/mmm) and trigonal Te (space group P3_121).", "Magnetism: no moments. No lower state came from starting with parallel spins.", "Band gap (vdW-DF-cx): none, or under 0.05 eV, as the valence and conduction bands touch or nearly do. They are at most 0.02 eV apart, and the search goes no further. The density of states at the Fermi level, averaged over about 0.1 eV, is under 0.02 per eV per atom."]}, "run_times": {"this_calculation": ["VASP, vdW-DF-cx single point, 4 runs (8 atoms): from 37 s (16 k-points, spin-polarised, light settings) to 88 s (200 k-points) on 16 vCPUs, summing to 4.0 min.", "The learned potential PET-OMat, finite-difference Hessian to precondition DFT's relaxation (8 atoms): 10 s on 4 vCPUs (AMD EPYC).", "VASP, vdW-DF-cx relaxation (8 atoms, 75 k-points, 3 steps): 2.1 min on 16 vCPUs (AMD EPYC).", "VASP, vdW-DF-cx single point with band energies (8 atoms, 200 k-points, bands at 253 k-points): 4.5 min on 16 vCPUs (Intel Xeon).", "Together these used 2.8 vCPU-hours."]}}